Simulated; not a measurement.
{"material": "I4/mcm CuAl₂(110) on R-3m PtCoO₂(0001)", "family": "joints between two conductors", "design": {"substrate": "PtCoO2", "film": "CuAl2", "fit": 1}, "method": "One abrupt interface between two stoichiometric slabs in vacuum, at 0 K, with the film strained to the substrate. Indices are on the axes of each space group's standard setting. Each crystal was relaxed beforehand in r²SCAN+rVV10 in VASP. The learned potential PET-MAD ranked its faces and endings, and with D3 chose the arrangement, and but for magnetic metals and some other magnets set the film's thinning and inner displacements and each slab's far face, which DFT holds as they are. r²SCAN+rVV10 in our DFT code (PAW, 480 eV, dipole correction) relaxed up to 6 Å on each side of the interface, and the same atoms of each slab alone, for up to three pairs of endings. The values are those of the pair with the highest work of separation less the cost of its two cuts, which is the potential's less what the bare slabs gain in DFT.", "check_against_measurements": {"summary": "The works were compared with published values for 30 pairs. The 6 pairs of solid elements, whose values rest on estimated surface energies, were 0.27 J/m² off (root mean square), but the 24 of a metal on a carbide, nitride or boride, mostly measured as liquid drops and then raised by 28% (the median by which the solid metals' calculated surface energies exceed their liquids' measured surface tensions), were 1.3 J/m² too high on average, and their differences hardly beat predicting none (1.15 against 1.26 J/m²). The work functions of 41 faces, nearly all of elements, were 0.31 eV off, and 0.11 eV too low on average. Works between other compounds, and the distance, are unchecked. About a fifth of the library was added after this comparison: most of its magnets, ordered alloys and semimetals, every crystal of over 24 atoms, and those with Pr, Nd or a noble gas.", "properties": {"work of separation": {"bar": "missed, with an error in a change of 1.18 J/m², against a bar of 0.45 and 1.44 for predicting no change", "least_change_taken_as_resolved": "1.45 J/m²"}, "contact potential": {"bar": "missed, with an error in a change of 0.41 eV, against a bar of 0.30 and 0.82 for predicting no change", "least_change_taken_as_resolved": "0.45 eV"}}}, "warnings": ["Nothing tests how far the two crystals would react in time, or whether this interface could be grown. Other faces, endings or oxygen contents can give very different values."], "substrate": {"formula": "PtCoO2", "space_group": "R-3m", "lattice_lengths_A": [2.815, 2.815, 17.819], "face": "(0001)", "cells_in_the_ending": 1, "outer_planes_before_relaxing": "Pt, O at 2.0 Å, Co at 3.0 Å", "on_the_relaxed_bare_face": "each element's outermost atom lies at a depth of 0.0 Å for Pt, 2.0 Å for O and 3.0 Å for Co", "bare_work_function_eV": 5.24}, "film": {"formula": "CuAl2", "space_group": "I4/mcm", "lattice_lengths_A": [5.99, 5.99, 4.791], "face": "(110)", "cells_in_the_ending": 1, "outer_planes_before_relaxing": "Al₂, Al at 1.3 Å, Cu₂ at 2.1 Å, Al at 2.9 Å", "on_the_relaxed_bare_face": "each element's outermost atom lies at a depth of 0.0 Å for Al and 2.1 Å for Cu", "note": "The lattice lengths are the unstrained crystal's, and the bare levels the strained film's.", "bare_work_function_eV": 4.54}, "fit": "1 cell of CuAl₂(110) on 3 of PtCoO₂(0001), with [1-11] along [10-10], in 20.6 Å² and 42 atoms; the film is strained by +1.8% and −0.3% in the plane and −0.5% along its normal", "values": {"work_of_separation_J_per_m2": 6.62, "shortest_distance_across_A": 2.48, "contact_potential_eV": -0.7}, "standard_errors": {}, "definitions": {"work_of_separation_J_per_m2": "The energy to part the interface into two relaxed slabs, with the film still strained.", "shortest_distance_across_A": "The shortest distance between an atom of the substrate and one of the film.", "contact_potential_eV": "The film's work function less the substrate's, on the bare faces that join."}, "search": ["the learned potential PET-MAD, with D3's dispersion, relaxed 32 placings of 4 pairs of endings, and has a work of separation of 6.34 J/m² for this one", "PtCoO₂ ends, before relaxing and in one cell of its face, in Pt, O at 2.0 Å, Co at 3.0 Å", "CuAl₂ ends, before relaxing and in one cell of its face, in Al₂, Al at 1.3 Å, Cu₂ at 2.1 Å, Al at 2.9 Å"], "other_endings": ["in the same DFT with CuAl₂ ending in Al, Cu₂ at 0.8 Å, Al at 1.5 Å, Al₂ at 2.9 Å, which ranks 1.19 J/m² behind: contact potential −0.76 eV and work of separation 5.42 J/m², with a bare work function of 4.48 eV for CuAl₂ and Al–Pt nearest across (its joined cell's furthest atom, of Pt, moved 0.87 Å; less sure, for the start of a reaction or of mixing)"], "bonding": "shortest distance across 2.48 Å (Al–Pt, the film's atom first); contacts within 1.17 times their covalent radii and 0.7 Å of both atoms' shortest: Al–Pt 43.7 per nm² at 2.48–2.62 Å", "structure": {"cell_A": [[0.0, 4.876, 0.0], [-4.223, -2.438, 0.0], [0.0, 0.0, 35.84]], "symbols": "O Co O Pt O Co O Pt O Co O Pt O Co O Pt O Co O Pt O Co O Pt Al Cu Cu Al Al Al Al Cu Cu Al Al Al Al Cu Cu Al Al Al", "substrate_atoms": 24, "positions_from_the_learned_potential_A": [[-1.41, 0.81, 6.71], [-2.81, 1.62, 7.58], [-4.22, 2.44, 8.58], [-0.0, 4.88, 10.55], [-4.22, -2.44, 12.55], [-1.41, 0.81, 13.5], [-2.81, 1.63, 14.45], [-2.79, 1.61, 16.61], [-2.81, 3.25, 6.71], [-4.22, -0.81, 7.58], [-1.41, 2.44, 8.58], [-1.41, 2.44, 10.55], [-1.41, 2.44, 12.55], [-2.82, -1.62, 13.51], [-0.0, 1.62, 14.47], [-0.02, 1.62, 16.64], [-4.22, 0.81, 6.71], [-1.41, 4.06, 7.58], [-2.81, -0.0, 8.58], [-2.82, -0.0, 10.55], [-2.82, -0.0, 12.55], [-0.0, 3.25, 13.51], [-1.41, -0.81, 14.45], [-1.42, -0.77, 16.62], [-3.59, -0.52, 29.13], [-1.48, 3.13, 28.73], [-3.59, 1.92, 28.73], [-1.48, 0.7, 28.04], [-0.06, 3.11, 26.63], [-2.9, 3.16, 26.63], [-1.48, 0.7, 25.3], [-3.59, 1.92, 24.56], [-1.48, 3.14, 24.56], [-3.59, -0.52, 23.8], [-2.14, 1.87, 22.48], [-0.79, -0.46, 22.48], [-3.42, -0.42, 21.05], [-1.38, 3.11, 20.43], [-3.56, 2.02, 20.43], [-1.4, 0.83, 18.68], [-0.01, 3.26, 18.42], [-2.81, 3.25, 18.44]], "relaxed_positions_A": [[-1.41, 0.81, 6.71], [-2.81, 1.62, 7.58], [-4.22, 2.44, 8.58], [-0.0, 4.88, 10.55], [-4.21, -2.44, 12.55], [-1.4, 0.82, 13.51], [-2.8, 1.63, 14.47], [-2.77, 1.63, 16.64], [-2.81, 3.25, 6.71], [-4.22, -0.81, 7.58], [-1.41, 2.44, 8.58], [-1.41, 2.44, 10.55], [-1.4, 2.44, 12.55], [-2.81, -1.62, 13.52], [0.01, 1.63, 14.48], [0.03, 1.63, 16.64], [-4.22, 0.81, 6.71], [-1.41, 4.06, 7.58], [-2.81, -0.0, 8.58], [-2.82, -0.0, 10.55], [-2.81, 0.0, 12.55], [0.01, 3.25, 13.52], [-1.4, -0.8, 14.47], [-1.37, -0.78, 16.64], [-3.79, -0.63, 29.18], [-1.68, 3.03, 28.78], [-3.79, 1.81, 28.78], [-1.68, 0.59, 28.09], [-0.26, 3.01, 26.68], [-3.1, 3.06, 26.68], [-1.68, 0.59, 25.35], [-3.79, 1.81, 24.61], [-1.68, 3.03, 24.61], [-3.79, -0.63, 23.86], [-2.36, 1.81, 22.56], [-0.98, -0.6, 22.58], [-3.2, -0.25, 20.94], [-1.39, 2.84, 20.52], [-3.84, 2.23, 20.52], [-1.36, 0.83, 18.7], [0.04, 3.27, 18.5], [-2.78, 3.26, 18.5]], "largest_force_eV_per_A": 0.025}, "run_times": ["structure search with the learned potential PET-MAD and D3 (42 atoms): 129 s on 16 vCPUs (AMD EPYC).", "r²SCAN+rVV10 relaxation of a slab in our DFT code, 5 runs (18 to 42 atoms): 13 to 78 s each on 16 vCPUs (AMD EPYC).", "r²SCAN+rVV10 single point of a slab in our DFT code, 5 runs (18 to 42 atoms): 11 to 79 s each on 16 vCPUs (AMD EPYC, Intel Xeon)."]}